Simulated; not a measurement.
{"formula": "GaAl2N3", "space_group": "Cc", "property": "point defect", "of": {"defect": "Al on Ga's site"}, "method": {"name": "HSE06 supercell at one k-point, with the atoms held where r²SCAN left them after a search in PBEsol, and corrected for its size", "program": "VASP 6.6.1, with our DFT code for the band gap and the permittivities, and pydefect 0.10.1 for the correction"}, "notes": ["Charges from +2 to −2 were calculated, in a supercell of 96 atoms whose images lie 10.8 Å apart. There, at one mean-value k-point, away from Γ, VASP relaxed 16 defect structures with PBEsol, and then, with r²SCAN, the best at each charge that the defect held. A relaxation stops, often at its first step in the second functional, once it is predicted to gain under 4 meV more in the first or 8 meV in the second, and that gain is counted. One that runs out of steps may have up to 50 meV left. The size correction (after Kumagai and Oba) uses a static permittivity of 8.5 to 8.6 by axis.", "VASP then ran HSE06 on one of the defect's structures and on the perfect cell, with the atoms held. Those are the states that were stable in r²SCAN or might become so, and the hybrid hasn't tested any other charge. The valence-band top is the perfect cell's highest level, moved by r²SCAN's step from its k-point to the true top, and the gap of 4.6 eV is HSE06's by our DFT code.", "An electron that might trap itself beside it wasn't sought. Only the nearest neighbours are listed, so longer bonds may be left out.", "The remaining notes are on the crystal's structure and ground state.", "The gap in r²SCAN is typically 20 to 30% too narrow, by our tests."], "caution": "Some of these results are doubtful; see the notes after them.", "values": {"host_band_gap_eV": 4.57, "stable_charges": [0], "transition_levels": []}, "structure": {"cell": {"a": 5.403, "b": 9.359, "c": 5.404, "beta": 109.48}, "sites": [["Ga", "4a", 0, 0.0844, 0], ["Al", "4a", 0, 0.2512, 0.4998], ["Al", "4a", 0.4993, 0.0831, 0.4998], ["N", "4a", 0.3692, 0.4123, 0.118], ["N", "4a", 0.3716, 0.245, 0.6281], ["N", "4a", 0.3837, 0.083, 0.1286]], "relaxed_in": "r²SCAN", "starting_structure": "a calculated one from the Alexandria database"}, "ground_state": {"method": "r²SCAN", "program": "our DFT code", "energy_above_hull_meV_per_atom": 18, "magnetic_order": "none"}, "notes_on_the_results": {"notes": ["The defect is neutral at every Fermi level, with no level found in the gap. No positive state was found to be stable in the gap. No negative state was found to be stable in the gap.", "Counting from the valence-band top, the study from r²SCAN's energies, in the same gap, has no level in the gap.", "At a charge of 0, it has 4 N at 1.90 Å, where Ga had 4 N at 1.95 Å.", "HSE06 often makes so wide a gap too narrow, by a few tenths of an eV or, in the widest, by over 2 eV, so levels may lie further from one edge or both than is given, and one just inside the true gap may be missed.", "The remaining notes are on the crystal's structure and ground state.", "Another structure of this formula, one from the Materials Project in space group Cm, lies 12 meV per atom below the crystal."], "on_the_method": {"known_error": "This sort of defect wasn't checked systematically, but donors' levels deeper than 0.1 eV were 0.3 eV from measured ones on average, and anion vacancies' 0.5 eV."}}, "run_times": {"this_property": ["Our DFT code, r²SCAN single point (12 atoms, 80 k-points): 8 s on 4 vCPUs (AMD EPYC).", "Our DFT code, HSE06 single point with band energies (12 atoms, 36 k-points, bands at 1 k-point): 21 s on 16 vCPUs (AMD EPYC).", "Our DFT code, r²SCAN single point with band energies (12 atoms, 135 k-points, bands at 4 k-points): 12 s on 4 vCPUs (AMD EPYC).", "Our DFT code, r²SCAN DFPT Γ-point phonons, permittivity and Born charges with their ground state (12 atoms, 80 k-points, further k-points of its own for the field's response): 26 s on 16 vCPUs (AMD EPYC).", "pydefect, finite-size charge corrections, 16 runs: 2 to 3 s each on 4 vCPUs (AMD EPYC), summing to 42 s.", "Its runs, timed or not, include those on the perfect crystal, and the semilocal search for the defect's structures."]}}